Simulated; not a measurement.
{"formula": "Hf2TiN3", "space_group": "Immm", "property": "Bader charges", "method": {"name": "r²SCAN, with Bader's analysis of the density", "program": "our DFT code", "known_error": "In our tests on over 100 crystals, our DFT code's and VASP's mean charges of an element differed by 0.01 e in the median, and by about 0.3 e at most, in perchlorates, where our DFT code's match a calculation with all the electrons."}, "notes": ["A Bader charge is not an oxidation state: in a salt it's usually smaller, and in an alloy it also counts how the atoms share the space.", "Our own script averages the atoms' charges, and gives any maximum of the density on a bond between two like atoms of a non-metal or metalloid to those atoms.", "Electrons between the atoms, as in an electride, count as an atom's unless the density has a maximum there.", "The values leave out spin–orbit coupling."], "caution": "The crystal's structure or ground state is in some doubt; see the notes after the results.", "structure": {"cell": {"a": 3.156, "b": 4.442, "c": 9.452}, "sites": [["Hf", "4i", 0, 0, 0.3369], ["Ti", "2a", 0, 0, 0], ["N", "2d", 0.5, 0, 0.5], ["N", "4j", 0.5, 0, 0.1668]], "relaxed_in": "r²SCAN", "starting_structure": "a calculated one from the Alexandria database"}, "values": {"mean_charges_e": {"Hf": 2.13, "Ti": 1.65, "N": -1.97}, "mean_basin_volumes_Å3": {"Hf": 10.6, "Ti": 8.8, "N": 12.1}}, "ground_state": {"method": "r²SCAN", "program": "our DFT code", "energy_above_hull_meV_per_atom": 36, "magnetic_order": "antiferromagnetic"}, "notes_on_the_results": {"notes": ["The remaining notes are on the crystal's structure and ground state.", "Only some starts reach its moments, and DFT often gives such a metal moments that the real one lacks, so this one's may not be real."]}, "run_times": {"this_property": ["Our DFT code, r²SCAN single point with Bader charges (12 atoms, 800 k-points, spin-polarised): 53 s on 16 vCPUs (AMD EPYC)."]}}